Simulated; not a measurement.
{"formula": "Mn4ZnGa3", "space_group": "Pmmm", "property": "altermagnetism and spin splitting", "method": {"name": "r²SCAN", "program": "dft", "known_error": "Its classing of a given order agreed with a second analysis for all 137 antiferromagnets in our tests, so it is as sure as the calculated order and structure."}, "notes": ["The remaining notes are on the crystal's structure and ground state.", "r²SCAN can give a metal moments that are too large, or that the real one lacks, and can choose the wrong order.", "r²SCAN's large moments on Mn made several metals' volumes over 5% too large in our tests."], "caution": "The crystal's structure or ground state is in some doubt; see the notes after the results.", "values": {"is_altermagnet": false, "largest_spin_moment_within_a_sphere_μB": 3.58}, "structure": {"cell": {"a": 3.633, "b": 3.945, "c": 7.906}, "sites": [["Mn", "1a", 0, 0, 0], ["Mn", "1c", 0, 0, 0.5], ["Mn", "2r", 0, 0.5, 0.2528], ["Zn", "1f", 0.5, 0.5, 0], ["Ga", "1h", 0.5, 0.5, 0.5], ["Ga", "2s", 0.5, 0, 0.2462]], "relaxed_in": "r²SCAN", "starting_structure": "a calculated one from the Alexandria database"}, "ground_state": {"method": "r²SCAN", "program": "dft", "energy_above_hull_meV_per_atom": 16, "magnetic_order": "antiferromagnetic"}, "notes_on_the_results": {"notes": ["In the calculated order, spins are parallel out to 2.81 Å, and opposed in all of the Mn1–Mn1 pairs at 3.63 Å and in all of the Mn2–Mn2 pairs at 3.63 Å. An element's sites are numbered as they come in the structure. The real crystal's pattern can be another.", "It isn't an altermagnet, since a translation takes one spin's atoms to the other's, which makes the two spins' bands the same at every k-point. None of the orders that were searched is one.", "The remaining notes are on the crystal's structure and ground state.", "The crystal's relaxation moved far from the starting structure.", "Against the structure on which the magnetic orders were first compared, the lowest one's relaxation strains the crystal by up to 3.4%."]}}